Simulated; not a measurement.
{"formula": "Cu2MgF6", "space_group": "Pnnm", "property": "electronic permittivity and Born charges", "method": {"name": "HSE06 perturbation theory, with the ions held, on the structure from r²SCAN, in its magnetic order", "program": "dft", "known_error": "In our tests of HSE06 on 15 magnetic insulators, beside four in which it gave no value or didn't finish, the electronic permittivity was typically 6% from the measured one, and no crystal's mean error was much over 10%, except in two compounds of Eu, whose values were 20 and 51% too high."}, "notes": ["The indices and the reflectance, at normal incidence, hold well below the gap and above the vibrations, and the polarisability is by Clausius and Mossotti's relation. A single permittivity is a mean over directions, and the single index and the reflectance follow from the mean electronic permittivity. The principal indices are listed lowest first, and the birefringence is their spread.", "Tensors have x along a and y in the plane of a and b, and a Born tensor is that of the atom at its site's listed position, with a row for each direction of the field. An element's sites are numbered in the structure's order.", "The structure's stability wasn't tested in HSE06.", "The remaining notes are on the crystal's structure and ground state.", "r²SCAN can choose the wrong magnetic order, or give one to a crystal that really has none."], "caution": "Some of these results are doubtful; see the notes after them.", "values": {"electronic_permittivity": 2.21, "refractive_index": 1.49, "principal_refractive_indices": [1.459, 1.482, 1.521], "birefringence": 0.062, "reflectance_below_the_gap": 0.038, "electronic_polarisability_Å3_per_formula_unit": 7.33, "electronic_permittivity_tensor": [[2.13, 0, 0], [0, 2.2, 0], [0, 0, 2.31]], "born_charges_e": [{"site": "Cu", "mean": 2.11, "tensor": [[1.93, 0, 0], [0.12, 2.03, 0], [0, 0, 2.36]]}, {"site": "Mg", "mean": 2.11, "tensor": [[1.95, 0.28, 0], [-0.07, 2.16, 0], [0, 0, 2.21]]}, {"site": "F1", "mean": -1.02, "tensor": [[-0.71, -0.04, 0], [-0.06, -1.02, 0], [0, 0, -1.32]]}, {"site": "F2", "mean": -1.07, "tensor": [[-1.1, -0.21, -0.4], [-0.24, -1.04, -0.1], [-0.36, -0.09, -1.07]]}]}, "structure": {"cell": {"a": 4.578, "b": 5.567, "c": 8.366}, "sites": [["Cu", "4e", 0, 0, 0.181], ["Mg", "2c", 0, 0.5, 0], ["F", "4g", 0.1855, 0.1673, 0], ["F", "8h", 0.2487, 0.1403, 0.3335]], "relaxed_in": "r²SCAN", "starting_structure": "a calculated one from the Alexandria database"}, "ground_state": {"method": "r²SCAN", "program": "dft", "energy_above_hull_meV_per_atom": 51, "magnetic_order": "antiferromagnetic"}, "notes_on_the_results": {"notes": ["Where the gap without exact exchange is narrow or closed, as it is here, HSE06's electronic permittivity can be far off.", "The remaining notes are on the crystal's structure and ground state.", "Without a U, the gap in r²SCAN of a compound with moments on an open d shell can be several times too narrow."]}, "run_times": {"this_property": ["HSE06 single point (18 atoms, 36 k-points, spin-polarised): 1.7 min on 16 vCPUs (Intel Xeon).", "HSE06 DFPT permittivity and Born charges with their ground state (18 atoms, 36 k-points, further k-points of its own for the field's response, spin-polarised): 6.9 min on 32 vCPUs (Intel Xeon).", "Together these used 4.1 vCPU-hours."]}}